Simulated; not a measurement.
{"formula": "BaLa2PdO5", "space_group": "P4/mbm", "property": "point defect", "of": {"defect": "N on O's site", "site": ["O", "8k", 0.3581, 0.8581, 0.2448]}, "method": {"name": "DD-RSH-CAM supercell at one k-point, with the atoms held where r²SCAN left them after a search in PBEsol, and corrected for its size", "program": "VASP 6.6.1, with our DFT code for the band gap and the permittivities, and pydefect 0.10.1 for the correction", "known_error": "Four deep acceptors' levels were 0.4 to 1.2 eV deeper than measured."}, "notes": ["VASP then ran DD-RSH-CAM on four of the defect's structures and on the perfect cell, with the atoms held. Those are the states that were stable in r²SCAN or might become so, and the hybrid hasn't tested any other charge. The valence-band top is the perfect cell's highest level, moved by r²SCAN's step from its k-point to the true top, and the gap of 5.4 eV is DD-RSH-CAM's by our DFT code. DD-RSH-CAM's share of exact exchange falls from 100% at short range to 19% at long range, which is the inverse of the crystal's electronic permittivity, and is half way between at 0.3 Å. Where a band edge is made of d levels whose shell isn't full, DD-RSH-CAM's gap can be far too wide: by 1 to 3 eV in the monoxides from MnO to NiO (Liu et al., 2020, J. Phys.: Condens. Matter 32, 015502). In our tests it is 0.7 eV too wide in TiO₂, whose shell is empty, and in LiCoO₂, whose cobalt has no moment, it is 6.5 eV where HSE06 gives 4.2.", "Each charge's spin was chosen in PBEsol, at a k-point that splits degenerate levels, so a higher one may be the true one. Only the nearest neighbours are listed, so longer bonds may be left out.", "The remaining notes are on the crystal's structure and ground state.", "In our tests on compounds of Rh, Ir, Pd, Pt or Au with oxygen or a halogen, the gap in r²SCAN was typically 30 to 50% narrower than HSE06's, which may itself be too wide."], "structure": {"cell": {"a": 6.886, "c": 5.939}, "sites": [["Ba", "2a", 0, 0, 0], ["La", "4h", 0.1747, 0.6747, 0.5], ["Pd", "2d", 0, 0.5, 0], ["O", "2b", 0, 0, 0.5], ["O", "8k", 0.3581, 0.8581, 0.2448]], "relaxed_in": "r²SCAN", "starting_structure": "a calculated one from the Open Quantum Materials Database"}, "values": {"host_band_gap_eV": 5.39, "stable_charges": [1, 0, -1], "transition_levels": [{"charges": "+1/0", "above_valence_band_eV": 1.75, "below_conduction_band_eV": 3.65}, {"charges": "0/-1", "above_valence_band_eV": 2.41, "below_conduction_band_eV": 2.98}]}, "ground_state": {"method": "r²SCAN", "program": "our DFT code", "energy_above_hull_meV_per_atom": 0, "magnetic_order": "none"}, "notes_on_the_results": {"notes": ["Charges from +1 to −1 were calculated, in a supercell of 72 atoms whose images lie 11.4 Å apart. There, at one mean-value k-point, away from Γ, VASP relaxed eight defect structures with PBEsol, and then, with r²SCAN, the best at each charge that the defect held. A relaxation stops, often at its first step in the second functional, once it is predicted to gain under 4 meV more in the first or 8 meV in the second, and that gain is counted. One that runs out of steps may have up to 50 meV left. The size correction (after Kumagai and Oba) uses a static permittivity of 26 to 31 by axis. Of two sites it is on the one that is lowest at a charge of −1, by 0.98 eV in PBEsol. Its other charges were started only there, and on another site its levels may differ.", "As the Fermi level rises through the gap, the defect's charge goes from +1 to 0, then −1. (+1/0) lies 1.75 eV above the valence-band top and 3.65 eV below the conduction-band bottom. (0/−1) lies 2.41 eV above the valence-band top and 2.98 eV below the conduction-band bottom.", "Counting from the valence-band top, the study from r²SCAN's energies, in HSE06's gap of 4.3 eV, has (+1/0) at 1.31 eV; (0/−1) at 1.84 eV. That puts (+1/0) 2.96 eV and (0/−1) 2.43 eV below HSE06's conduction-band bottom.", "At a charge of −1, it has 1 Pd at 1.98 Å and 3 La at 2.28 to 2.66 Å, where O had 1 Pd at 2.01 Å and 3 La at 2.34 to 2.67 Å. At a charge of 0, with one unpaired electron and 70% of the atoms' spin on one N, it has 1 Pd at 1.92 Å and 3 La at 2.42 to 2.74 Å, where O had 1 Pd at 2.01 Å and 3 La at 2.34 to 2.67 Å. At a charge of +1, with two unpaired electrons and 65% of the atoms' spin on one N, it has 1 Pd at 1.83 Å and 3 La at 2.57 to 2.84 Å, where O had 1 Pd at 2.01 Å and 3 La at 2.34 to 2.67 Å."]}, "run_times": {"this_property": ["Our DFT code, r²SCAN DFPT permittivity and Born charges with their ground state (18 atoms, 48 k-points, further k-points of its own for the field's response): 14 s on 16 vCPUs (AMD EPYC).", "Our DFT code, RPA@r²SCAN dielectric matrix at one q-point with its ground state (18 atoms, 2 k-points, 1,175 empty bands, 150 eV screening cutoff): 27 s on 16 vCPUs (AMD EPYC).", "Our DFT code, DD-RSH-CAM single point (18 atoms, 36 k-points): 59 s on 16 vCPUs (AMD EPYC).", "Our DFT code, DD-RSH-CAM's screened stand-in single point with band energies (18 atoms, 36 k-points, bands at 4 k-points): 2.6 min on 16 vCPUs (AMD EPYC).", "Our DFT code, r²SCAN single point (18 atoms, 36 k-points): 6 s on 4 vCPUs (AMD EPYC).", "Our DFT code, HSE06 single point with band energies (18 atoms, 36 k-points, bands at 4 k-points): 97 s on 16 vCPUs (AMD EPYC).", "Our DFT code, r²SCAN single point with band energies (18 atoms, 5×5×5 k-mesh, bands at 4 k-points): 9 s on 4 vCPUs (AMD EPYC).", "Our DFT code, r²SCAN DFPT Γ-point phonons, permittivity and Born charges with their ground state (18 atoms, 48 k-points, further k-points of its own for the field's response): 34 s on 16 vCPUs (AMD EPYC).", "pydefect, finite-size charge corrections, 15 runs: 2 to 3 s each on 4 vCPUs, summing to 36 s.", "Its runs, timed or not, include those on the perfect crystal, and the semilocal search for the defect's structures."]}}